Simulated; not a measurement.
{"formula": "EuMg2Sb2", "space_group": "P-3m1", "property": "formation and cohesive energy", "units": {"formation energy": "eV per atom", "cohesive energy": "eV per atom"}, "notes": ["The measured volume is a single paper's, mostly at room temperature, and other papers' can differ from it by 1 or 2%.", "These energies are for 0 K, without zero-point motion, and without spin–orbit coupling unless their method names it.", "The starting structure is a measured one from the Crystallography Open Database, with 5 atoms in the primitive cell.", "Each ground state has the lowest of a few collinear magnetic orders, which needn't be the real crystal's.", "A method without structure_from relaxed the crystal itself. Its time sums all of its runs on this crystal, with any search of magnetic orders. A method with structure_from starts from that ground state, whose runs its time leaves out, and so does one with relaxed_again_from, which then relaxes the crystal by its own method. Runs on elements and free atoms, which many crystals share, are mostly left out too. Machines differ, so like runs' times can differ severalfold. K-points are counted before symmetry."], "calculated": {"the local density approximation": [{"method": "LDA", "program": "our DFT code", "notes": ["Its PAW files were made for PBE, and in tests two programs' LDA formation energies typically differed by 0.01 eV per atom, and by 0.02 in oxides."], "values": {"formation energy": -0.782}, "magnetic_order": "ferromagnetic, undecided", "vCPU_hours": 0.31, "longest_run": "Our DFT code, LDA single point with band energies (5 atoms, 900 k-points, bands at 667 k-points, spin-polarised): 24 s on 16 vCPUs (AMD EPYC)"}], "GGAs": [{"method": "BLYP", "program": "our DFT code", "values": {"formation energy": -0.835}, "magnetic_order": "ferromagnetic, undecided", "vCPU_hours": 0.49, "longest_run": "Our DFT code, BLYP single point with band energies (5 atoms, 864 k-points, bands at 584 k-points, spin-polarised): 62 s on 16 vCPUs (Intel Xeon)"}, {"method": "PBE", "program": "our DFT code", "values": {"formation energy": -0.748}, "magnetic_order": "ferromagnetic, undecided", "vCPU_hours": 0.58, "longest_run": "Our DFT code, PBE single point (20 atoms, 128 k-points, spin-polarised, light settings): 64 s on 16 vCPUs (Intel Xeon)"}, {"method": "PBEsol", "program": "our DFT code", "values": {"formation energy": -0.753}, "magnetic_order": "ferromagnetic, undecided", "vCPU_hours": 0.38, "longest_run": "Our DFT code, PBEsol single point (20 atoms, 128 k-points, spin-polarised, light settings): 26 s on 16 vCPUs (Intel Xeon)"}, {"method": "revPBE", "program": "our DFT code", "values": {"formation energy": -0.745}, "magnetic_order": "ferromagnetic, undecided", "vCPU_hours": 0.4, "longest_run": "Our DFT code, revPBE single point (20 atoms, 128 k-points, spin-polarised, light settings): 17 s on 16 vCPUs (AMD EPYC)"}, {"method": "RPBE", "program": "our DFT code", "values": {"formation energy": -0.744}, "magnetic_order": "ferromagnetic, undecided", "vCPU_hours": 0.27, "longest_run": "Our DFT code, RPBE single point (5 atoms, 864 k-points, spin-polarised): 13 s on 4 vCPUs (AMD EPYC)"}], "GGAs with dispersion forces": [{"method": "PBE+D3", "program": "our DFT code", "values": {"formation energy": -0.743}, "magnetic_order": "ferromagnetic, undecided", "vCPU_hours": 0.38, "longest_run": "Our DFT code, PBE+D3 single point (20 atoms, 128 k-points, spin-polarised, light settings): 29 s on 16 vCPUs (AMD EPYC)"}, {"method": "revPBE+D3", "program": "our DFT code", "values": {"formation energy": -0.728}, "magnetic_order": "ferromagnetic, undecided", "vCPU_hours": 0.38, "longest_run": "Our DFT code, revPBE+D3 single point (20 atoms, 128 k-points, spin-polarised, light settings): 31 s on 16 vCPUs (Intel Xeon)"}], "meta-GGAs": [{"method": "LAK", "program": "VASP 6.6.1", "values": {"formation energy": -0.749}, "magnetic_order": "antiferromagnetic, undecided"}, {"method": "r²SCAN", "program": "our DFT code", "values": {"formation energy": -0.919, "cohesive energy": 3.06}, "magnetic_order": "antiferromagnetic, undecided", "vCPU_hours": 0.6, "longest_run": "Our DFT code, r²SCAN single point (10 atoms, 432 k-points, spin-polarised): 48 s on 16 vCPUs (Intel Xeon)"}, {"method": "r²SCAN+D3", "program": "our DFT code", "values": {"formation energy": -0.919}, "magnetic_order": "antiferromagnetic, undecided", "vCPU_hours": 0.32, "longest_run": "Our DFT code, r²SCAN+D3 single point (10 atoms, 432 k-points, spin-polarised): 16 s on 16 vCPUs (AMD EPYC)"}, {"method": "r²SCAN+D4", "program": "our DFT code", "values": {"formation energy": -0.928}, "magnetic_order": "antiferromagnetic, undecided", "vCPU_hours": 0.4, "longest_run": "Our DFT code, r²SCAN+D4 single point (10 atoms, 144 k-points, spin-polarised, light settings): 18 s on 16 vCPUs (Intel Xeon)"}, {"method": "r²SCAN+rVV10", "program": "our DFT code", "values": {"formation energy": -0.91, "cohesive energy": 3.23}, "magnetic_order": "antiferromagnetic, undecided", "vCPU_hours": 0.55, "longest_run": "Our DFT code, r²SCAN+rVV10 single point (20 atoms, 128 k-points, spin-polarised, light settings): 24 s on 16 vCPUs (Intel Xeon)"}, {"method": "r²SCAN+rVV10, corrected for spin–orbit coupling", "program": "our DFT code", "structure_from": "r²SCAN+rVV10", "spin_orbit_shift_from": {"formation energy": "r²SCAN+rVV10+SOC in our DFT code"}, "values": {"formation energy": -0.908}, "vCPU_hours": 0.28, "longest_run": "Our DFT code, r²SCAN+rVV10+SOC single point with band energies (10 atoms, 54 k-points, bands at 8 k-points): 64 s on 16 vCPUs (AMD EPYC)"}, {"method": "r²SCAN, corrected for spin–orbit coupling", "program": "our DFT code", "structure_from": "r²SCAN", "spin_orbit_shift_from": {"formation energy": "r²SCAN+SOC in our DFT code"}, "values": {"formation energy": -0.917}, "vCPU_hours": 0.15, "longest_run": "Our DFT code, r²SCAN+SOC single point with band energies (10 atoms, 54 k-points, bands at 8 k-points): 33 s on 16 vCPUs (AMD EPYC)"}], "hybrid functionals": [{"method": "HSE06", "program": "our DFT code", "values": {"formation energy": -0.895}, "magnetic_order": "antiferromagnetic, undecided", "vCPU_hours": 2.6, "longest_run": "Our DFT code, HSE06 single point (10 atoms, 36 k-points, spin-polarised): 2.3 min on 16 vCPUs (AMD EPYC)", "notes_on_the_results": {"notes": ["Its formation energy is from distorted bcc Eu (space group Cmme, antiferromagnetic in the lowest state that our search found in HSE06), hcp Mg (space group P6_3/mmc) and rhombohedral Sb (space group R-3m)."]}}, {"method": "HSE06+D3", "program": "our DFT code", "values": {"formation energy": -0.899}, "magnetic_order": "antiferromagnetic, undecided", "vCPU_hours": 3.6, "longest_run": "Our DFT code, HSE06+D3 relaxation (10 atoms, 36 k-points, spin-polarised, 5 steps): 2.1 min on 16 vCPUs (Intel Xeon)", "notes_on_the_results": {"notes": ["Its formation energy is from distorted bcc Eu (space group Cmme, antiferromagnetic in the lowest state that our search found in HSE06+D3), hcp Mg (space group P6_3/mmc) and rhombohedral Sb (space group R-3m)."]}}, {"method": "HSEsol", "program": "our DFT code", "values": {"formation energy": -0.902}, "magnetic_order": "antiferromagnetic, undecided", "vCPU_hours": 4.2, "longest_run": "Our DFT code, HSEsol relaxation (10 atoms, 36 k-points, spin-polarised, 4 steps): 4.0 min on 16 vCPUs (AMD EPYC)", "notes_on_the_results": {"notes": ["Its formation energy is from distorted bcc Eu (space group Cmme, antiferromagnetic in the lowest state that our search found in HSEsol), hcp Mg (space group P6_3/mmc) and rhombohedral Sb (space group R-3m)."]}}, {"method": "PBE0", "program": "our DFT code", "values": {"formation energy": -0.915}, "magnetic_order": "antiferromagnetic, undecided", "vCPU_hours": 2.0, "longest_run": "Our DFT code, PBE0 single point (10 atoms, 36 k-points, spin-polarised): 75 s on 16 vCPUs (AMD EPYC)", "notes_on_the_results": {"notes": ["Its formation energy is from distorted bcc Eu (space group Cmme, antiferromagnetic in the lowest state that our search found in PBE0), hcp Mg (space group P6_3/mmc) and rhombohedral Sb (space group R-3m)."]}}, {"method": "r²SCAN0", "program": "our DFT code", "values": {"formation energy": -1.021}, "magnetic_order": "antiferromagnetic", "vCPU_hours": 2.8, "longest_run": "Our DFT code, r²SCAN0 relaxation (10 atoms, 36 k-points, spin-polarised, 4 steps): 3.7 min on 16 vCPUs (Intel Xeon)", "notes_on_the_results": {"notes": ["Its formation energy is from distorted bcc Eu (space group Cmme, antiferromagnetic in the lowest state that our search found in r²SCAN0), hcp Mg (space group P6_3/mmc) and rhombohedral Sb (space group R-3m)."]}}, {"method": "r²SCANh", "program": "our DFT code", "values": {"formation energy": -0.963}, "magnetic_order": "antiferromagnetic", "vCPU_hours": 1.7, "longest_run": "Our DFT code, r²SCANh single point (10 atoms, 36 k-points, spin-polarised): 70 s on 16 vCPUs (AMD EPYC)", "notes_on_the_results": {"notes": ["Its formation energy is from distorted bcc Eu (space group Cmme, antiferromagnetic in the lowest state that our search found in r²SCANh), hcp Mg (space group P6_3/mmc) and rhombohedral Sb (space group R-3m)."]}}, {"method": "HSE06, corrected for spin–orbit coupling", "program": "our DFT code", "structure_from": "HSE06", "spin_orbit_shift_from": {"formation energy": "r²SCAN+SOC in our DFT code"}, "values": {"formation energy": -0.893}, "vCPU_hours": 0.78, "longest_run": "Our DFT code, r²SCAN+SOC single point with band energies (10 atoms, 54 k-points, with a search for the band edges over many further k-points): 2.4 min on 16 vCPUs (AMD EPYC)", "notes_on_the_results": {"notes": ["Its formation energy is from distorted bcc Eu (space group Cmme, antiferromagnetic in the lowest state that our search found in HSE06), hcp Mg (space group P6_3/mmc) and rhombohedral Sb (space group R-3m)."]}}]}, "without_a_value": [{"methods": ["B3LYP in our DFT code"], "why": "It ran, and gave no value of this that we count. Its report says: Elemental Sb couldn't be calculated in B3LYP, so there is no formation energy."}, {"methods": ["AM05 in VASP", "BEEF-vdW in VASP", "vdW-DF2 in VASP", "rev-vdW-DF2 in VASP", "optB86b-vdW in VASP", "optB88-vdW in VASP", "vdW-DF-cx in VASP", "vdW-DF3-opt2 in VASP", "rVV10 in VASP", "PBEsol in VASP", "r²SCAN in VASP", "PBE in VASP"], "why": "It gave no result. The electrons did not reach self-consistency."}, {"methods": ["r²SCAN in ABINIT"], "why": "It ran, and gave no value of this that we count."}, {"methods": ["SCAN in VASP"], "why": "Our set-up doesn't run it."}, {"methods": ["revTPSS in VASP"], "why": "Our set-up doesn't run it."}, {"methods": ["MS2 in VASP"], "why": "Our set-up doesn't run it."}, {"methods": ["r²SCAN-L in VASP"], "why": "Our set-up doesn't run it."}, {"methods": ["OFR2 in VASP"], "why": "Our set-up doesn't run it."}]}